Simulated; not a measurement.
{"material": "Ti₂In₅ on Ge(001)", "family": "metallic compounds on silicon and germanium", "design": {"semiconductor": "Ge", "face": "(001)", "contact": "Ti2In5"}, "name": "Ti₂In₅ on Ge(001)", "semiconductor": "Ge", "semiconductor_face": "(001)", "contact": "Ti2In5", "contact_structure": "relaxed from COD 7222709", "contact_space_group": "P4/mbm", "spin": "none, so any magnetic order is left out", "terminating_element": null, "segregated_element": null, "method": "Periodic cells of alternating semiconductor and contact, each with two interfaces and its own orientation of the contact, which takes the strain. The learned potential PET-MAD chose each cell's endings and arrangement. Our DFT code then relaxed all but the semiconductor's middle in r²SCAN (PAW, 480 eV). A barrier joins r²SCAN's Fermi level to the bulk's HSE06 band edges through the electrostatic potential in that middle, with spin–orbit coupling in the valence edge. It and the interface energy are means of the cell's two interfaces. The interface energy is against the bulk semiconductor and the strained contact, whose strain energy is the learned potential's, at the chemical potentials given, which are in the middle of any range that is left free, and against the pure element for any added atoms. That with no reservoir has each cell at the potentials that favour it least, of those that the two crystals allow. A relaxation has settled once its forces are under 0.12 eV/Å and the next step promises under 0.03 eV, or once they are under 0.35 eV/Å and two steps have gained under 0.03 eV.", "check_against_measurements": {"summary": "This method failed its comparison with measurements on such contacts. Against published barriers of 12 compound contacts on Si and Ge, half of them sputtered nitrides and most with one reading, it was 0.30 eV off (root mean square). The difference between two contacts was 0.36 eV off, which is worse than the 0.26 eV of predicting none, and had the right sign in only 7 of 18 pairs that differ by 0.2 eV or more. Three of the nitrides, including the worst miss, had an amorphous layer at the interface, which the calculation lacks, but it fails without them too. SiGe and interface energies are unchecked. So these values are this method's, and aren't known to be a real contact's.", "properties": {}}, "known_limit": "In the comparison with measurements, six of the seven contacts on Ge whose electron barriers were calculated under 0.35 eV measure 0.49 to 0.60 eV. So a low calculated electron barrier on Ge, or a high one for holes, is probably not a real contact's.", "notes": ["every interface is clean and at 0 K; the search lets the outer 3 to 4 Å of each crystal mix, which for a reactive metal can take up most or all of the contact, as that may be only 11 Å thick", "the search is short and can miss the lowest arrangement, and the barriers have no image lowering or band bending", "the k-mesh is shifted to leave out the zone's centre, so states at a band's very edge aren't sampled; a negative barrier means that the Fermi level lies in the band, and its size is rough", "VASP supplied the band edges' small steps from the k-mesh to the true extrema, and the spin–orbit shift"], "electron_barrier_eV": 0.43, "hole_barrier_eV": 0.22, "hse06_band_gap_eV": 0.65, "interface_energy_J_per_m2": 0.78, "interface_energy_with_no_reservoir_J_per_m2": 0.97, "values_are": "means over the cells", "cells_without_a_result": 0, "barrier_standard_error_eV": 0.1, "barrier_standard_error_is": "from the 0.14 eV by which such a contact's cells usually scatter", "chemical_potentials_against_the_elements_eV": {"Ge": 0.0, "Ti": -0.43, "In": -0.17}, "cells": [{"contact_face": "(110)", "contact_strains_percent": [-0.0, -5.0], "area_angstrom2": 80.5, "formula": "Ge78In44Ti21", "electron_barrier_eV": 0.48, "hole_barrier_eV": 0.17, "interface_energy_J_per_m2": 0.75, "rough_electron_barriers_at_the_semiconductors_upper_and_lower_faces_from_the_field_in_its_middle_eV": [0.39, 0.58], "k_mesh": [6, 2, 1], "largest_force_eV_per_angstrom": 0.107, "relaxation_settled": true, "thickest_mixed_layer_angstrom": 0.3, "contact_atoms": 65, "contact_atoms_over_3.6_angstrom_from_the_semiconductors": 45, "structure_from_the_learned_potential": {"lattice_angstrom": [[4.013, 4.013, 0.0], [-12.04, 8.027, 0.0], [-0.098, -1.917, 39.259]], "species": ["In", "In", "In", "In", "Ti", "Ti", "In", "In", "In", "In", "Ti", "Ti", "Ti", "Ti", "In", "In", "In", "In", "Ge", "Ge", "Ge", "Ge", "Ge", "Ge", "Ge", "Ge", "Ge", "Ge", "Ge", "Ge", "Ge", "Ge", "Ge", "Ge", "Ge", "Ge", "Ge", "Ge", "Ge", "Ge", "Ge", "Ge", "Ge", "Ge", "Ge", "Ge", "Ge", "Ge", "Ge", "Ge", "Ge", "Ge", "Ge", "Ge", "Ge", "Ge", "Ge", "Ge", "Ge", "Ge", "Ge", "Ge", "Ge", "Ge", "Ge", "Ge", "Ge", "Ge", "Ge", "Ge", "Ge", "Ge", "Ge", "Ge", "Ge", "Ge", "Ge", "Ge", "Ge", "Ge", "Ge", "Ge", "Ge", "Ge", "Ge", "Ge", "Ge", "Ge", "Ge", "Ge", "Ge", "Ge", "Ge", "Ge", "Ti", "Ge", "Ge", "In", "In", "In", "Ti", "In", "Ti", "Ti", "Ti", "In", "In", "In", "In", "Ti", "In", "In", "Ti", "In", "In", "Ti", "Ti", "In", "In", "In", "In", "In", "In", "In", "In", "Ti", "Ti", "Ti", "Ti", "In", "In", "In", "In", "In", "In", "In", "In", "In", "In", "In", "In", "Ti", "Ti"], "cartesian_positions_angstrom": [[-4.084, 4.072, -14.311], [0.153, 3.851, -14.304], [-1.808, 1.773, -14.25], [-2.157, 6.179, -14.256], [-9.013, 6.992, -14.154], [-7.017, 8.982, -14.123], [-6.18, 6.134, -13.609], [-9.74, 9.736, -13.289], [-4.436, 8.429, -12.824], [-7.585, 11.574, -12.761], [-0.193, 2.23, -11.93], [-3.826, 5.781, -11.935], [1.832, 4.205, -11.673], [-1.842, 7.82, -11.684], [-3.072, 3.045, -11.632], [-0.934, 4.965, -11.641], [-7.767, 7.684, -11.518], [-6.017, 10.027, -10.531], [-5.562, 5.966, -10.014], [1.45, 2.082, -9.97], [-2.666, 6.037, -9.702], [-1.346, 1.988, -9.682], [-10.079, 8.033, -8.713], [-5.966, 8.027, -8.687], [-6.016, 4.054, -8.517], [1.998, 3.979, -8.498], [-2.0, 4.021, -8.409], [-8.031, 8.031, -7.25], [-7.983, 11.971, -7.13], [-4.04, 8.095, -7.12], [-4.03, 3.966, -7.053], [0.017, 4.075, -7.036], [0.002, 1.983, -5.706], [-8.032, 6.078, -5.706], [-8.019, 9.98, -5.705], [-0.0, 6.031, -5.612], [-4.014, 6.045, -5.705], [-6.02, 10.033, -4.257], [-2.007, 6.02, -4.257], [-6.02, 6.02, -4.257], [2.007, 2.007, -4.257], [-2.007, 2.007, -4.257], [-10.033, 8.027, -2.838], [-2.007, 8.027, -2.838], [-6.02, 8.027, -2.838], [2.007, 4.013, -2.838], [-2.007, 4.013, -2.838], [-4.013, 8.027, -1.419], [0.0, 4.013, -1.419], [-4.013, 4.013, -1.419], [-8.027, 8.027, -1.419], [4.013, 4.013, -1.419], [-8.027, 6.02, 0.0], [0.0, 6.02, 0.0], [-4.013, 6.02, 0.0], [-8.027, 10.033, 0.0], [0.0, 2.007, 0.0], [-2.007, 6.02, 1.419], [2.007, 2.007, 1.419], [-2.007, 2.007, 1.419], [-6.02, 6.02, 1.419], [-6.02, 10.033, 1.419], [-2.007, 8.027, 2.838], [2.007, 4.013, 2.838], [-2.007, 4.013, 2.838], [-6.02, 8.027, 2.838], [-10.033, 8.027, 2.838], [0.0, 4.013, 4.257], [-8.027, 8.027, 4.257], [4.013, 4.013, 4.257], [-4.013, 4.013, 4.257], [-4.013, 8.027, 4.257], [-0.03, 6.021, 5.653], [-8.021, 10.024, 5.697], [0.044, 2.01, 5.668], [-4.046, 6.03, 5.704], [-8.038, 6.013, 5.7], [-2.006, 2.001, 7.0], [-2.016, 6.053, 7.106], [-10.014, 9.996, 7.147], [-6.025, 9.996, 7.153], [-6.055, 6.043, 7.166], [-1.937, 3.982, 8.421], [2.065, 4.069, 8.452], [-6.029, 4.027, 8.578], [-10.018, 7.964, 8.601], [-6.166, 8.025, 8.663], [0.064, 3.994, 9.814], [-3.828, 4.089, 9.966], [-8.049, 12.006, 9.981], [-4.163, 7.97, 10.073], [-8.142, 8.022, 10.223], [-0.456, 5.993, 11.131], [0.638, 2.0, 11.165], [-2.024, 8.003, 11.376], [-8.613, 10.127, 11.477], [-4.056, 6.003, 11.726], [-8.267, 6.007, 12.047], [-6.152, 7.979, 13.048], [-1.116, 3.142, 13.058], [-0.214, 0.253, 13.163], [1.044, 5.034, 13.187], [-3.918, 3.853, 13.254], [-1.895, 5.917, 13.295], [1.761, 2.293, 13.428], [-6.577, 4.561, 14.294], [-9.652, 7.645, 14.31], [-7.867, 9.892, 14.968], [-4.309, 6.283, 14.985], [-5.114, 9.085, 15.7], [0.088, 1.883, 15.738], [-2.196, 4.165, 15.734], [-7.105, 7.103, 15.719], [-0.302, 6.288, 15.75], [2.054, 3.951, 15.822], [-2.105, 2.082, 17.816], [-0.108, 4.092, 17.817], [-6.955, 4.913, 17.711], [-5.018, 6.99, 17.874], [-9.326, 7.296, 17.668], [-7.208, 9.194, 17.889], [-0.88, 6.874, 18.735], [-2.897, 4.878, 18.717], [0.677, 1.294, 18.739], [2.699, 3.285, 18.756], [-5.328, 5.303, 20.382], [-3.322, 7.31, 20.379], [-8.912, 8.886, 20.4], [-6.906, 10.892, 20.4], [-1.113, 3.095, 20.373], [0.91, 5.084, 20.37], [-8.135, 6.102, 20.27], [-6.116, 8.096, 20.535], [0.694, 1.291, 22.001], [2.703, 3.295, 22.031], [-0.881, 6.876, 22.01], [-2.894, 4.875, 22.056], [-9.236, 7.189, 22.956], [-7.306, 9.272, 23.137], [-7.037, 4.998, 22.878], [-4.932, 6.906, 23.109], [-0.079, 4.068, 22.92], [-2.083, 2.063, 22.912]]}, "structure_relaxed_in_r2scan": {"lattice_angstrom": [[4.013, 4.013, 0.0], [-12.04, 8.027, 0.0], [-0.104, -1.916, 39.186]], "species": ["In", "In", "In", "In", "Ti", "Ti", "In", "In", "In", "In", "Ti", "Ti", "Ti", "Ti", "In", "In", "In", "In", "Ge", "Ge", "Ge", "Ge", "Ge", "Ge", "Ge", "Ge", "Ge", "Ge", "Ge", "Ge", "Ge", "Ge", "Ge", "Ge", "Ge", "Ge", "Ge", "Ge", "Ge", "Ge", "Ge", "Ge", "Ge", "Ge", "Ge", "Ge", "Ge", "Ge", "Ge", "Ge", "Ge", "Ge", "Ge", "Ge", "Ge", "Ge", "Ge", "Ge", "Ge", "Ge", "Ge", "Ge", "Ge", "Ge", "Ge", "Ge", "Ge", "Ge", "Ge", "Ge", "Ge", "Ge", "Ge", "Ge", "Ge", "Ge", "Ge", "Ge", "Ge", "Ge", "Ge", "Ge", "Ge", "Ge", "Ge", "Ge", "Ge", "Ge", "Ge", "Ge", "Ge", "Ge", "Ge", "Ge", "Ti", "Ge", "Ge", "In", "In", "In", "Ti", "In", "Ti", "Ti", "Ti", "In", "In", "In", "In", "Ti", "In", "In", "Ti", "In", "In", "Ti", "Ti", "In", "In", "In", "In", "In", "In", "In", "In", "Ti", "Ti", "Ti", "Ti", "In", "In", "In", "In", "In", "In", "In", "In", "In", "In", "In", "In", "Ti", "Ti"], "cartesian_positions_angstrom": [[-4.148, 4.138, -14.282], [0.175, 3.839, -14.28], [-1.914, 1.867, -14.173], [-2.063, 6.115, -14.177], [-9.025, 6.989, -14.154], [-7.001, 9.024, -14.145], [-6.24, 6.229, -13.423], [-9.77, 9.771, -13.384], [-4.426, 8.441, -12.789], [-7.596, 11.598, -12.81], [-0.201, 2.22, -11.958], [-3.786, 5.774, -11.962], [1.861, 4.203, -11.606], [-1.835, 7.801, -11.611], [-3.086, 3.054, -11.562], [-0.902, 4.94, -11.558], [-7.996, 7.971, -11.575], [-6.031, 10.024, -10.523], [-5.4, 5.961, -9.962], [1.392, 2.047, -9.947], [-2.683, 6.034, -9.661], [-1.315, 1.972, -9.658], [-10.105, 8.005, -8.669], [-5.942, 8.029, -8.671], [-6.012, 4.057, -8.489], [2.004, 3.955, -8.483], [-2.005, 4.002, -8.392], [-8.023, 8.02, -7.248], [-7.995, 11.97, -7.094], [-4.039, 8.086, -7.095], [-4.027, 3.957, -7.028], [0.015, 4.059, -7.028], [-0.001, 1.978, -5.695], [-8.035, 6.078, -5.697], [-8.017, 9.966, -5.697], [-0.0, 6.016, -5.602], [-4.012, 6.04, -5.695], [-6.02, 10.033, -4.257], [-2.007, 6.02, -4.257], [-6.02, 6.02, -4.257], [2.007, 2.007, -4.257], [-2.007, 2.007, -4.257], [-10.033, 8.027, -2.838], [-2.007, 8.027, -2.838], [-6.02, 8.027, -2.838], [2.007, 4.013, -2.838], [-2.007, 4.013, -2.838], [-4.013, 8.027, -1.419], [0.0, 4.013, -1.419], [-4.013, 4.013, -1.419], [-8.027, 8.027, -1.419], [4.013, 4.013, -1.419], [-8.027, 6.02, 0.0], [0.0, 6.02, 0.0], [-4.013, 6.02, 0.0], [-8.027, 10.033, 0.0], [0.0, 2.007, 0.0], [-2.007, 6.02, 1.419], [2.007, 2.007, 1.419], [-2.007, 2.007, 1.419], [-6.02, 6.02, 1.419], [-6.02, 10.033, 1.419], [-2.007, 8.027, 2.838], [2.007, 4.013, 2.838], [-2.007, 4.013, 2.838], [-6.02, 8.027, 2.838], [-10.033, 8.027, 2.838], [0.0, 4.013, 4.257], [-8.027, 8.027, 4.257], [4.013, 4.013, 4.257], [-4.013, 4.013, 4.257], [-4.013, 8.027, 4.257], [-0.034, 6.022, 5.649], [-8.026, 10.022, 5.687], [0.033, 2.016, 5.659], [-4.041, 6.034, 5.699], [-8.037, 6.012, 5.691], [-2.014, 2.019, 6.991], [-2.014, 6.05, 7.104], [-10.025, 10.013, 7.12], [-6.026, 9.999, 7.126], [-6.052, 6.064, 7.15], [-1.96, 3.988, 8.438], [2.047, 4.08, 8.425], [-6.041, 4.041, 8.529], [-10.022, 7.98, 8.541], [-6.169, 8.04, 8.648], [0.061, 3.986, 9.808], [-3.922, 4.099, 9.908], [-8.046, 12.018, 9.924], [-4.108, 8.014, 10.011], [-8.178, 8.024, 10.178], [-0.504, 5.985, 11.124], [0.675, 1.99, 11.15], [-2.038, 8.037, 11.457], [-8.68, 10.145, 11.415], [-3.997, 6.035, 11.733], [-8.431, 6.015, 12.034], [-6.123, 7.73, 13.059], [-1.096, 3.178, 13.01], [-0.168, 0.243, 13.163], [1.118, 5.02, 13.097], [-3.885, 3.87, 13.225], [-1.882, 5.952, 13.284], [1.779, 2.285, 13.455], [-6.557, 4.529, 14.38], [-9.657, 7.637, 14.372], [-7.8, 9.794, 14.896], [-4.282, 6.271, 15.035], [-5.098, 9.06, 15.778], [0.037, 1.944, 15.673], [-2.173, 4.19, 15.737], [-7.097, 7.056, 15.768], [-0.168, 6.212, 15.675], [2.115, 3.916, 15.803], [-2.078, 2.072, 17.784], [-0.081, 4.093, 17.796], [-6.978, 4.932, 17.803], [-4.988, 6.957, 17.876], [-9.273, 7.232, 17.751], [-7.221, 9.189, 17.855], [-0.866, 6.873, 18.7], [-2.861, 4.853, 18.734], [0.706, 1.285, 18.679], [2.694, 3.309, 18.78], [-5.304, 5.283, 20.378], [-3.3, 7.286, 20.388], [-8.91, 8.889, 20.374], [-6.906, 10.891, 20.367], [-1.063, 3.059, 20.343], [0.908, 5.102, 20.35], [-8.119, 6.085, 20.348], [-6.106, 8.087, 20.449], [0.699, 1.285, 21.972], [2.693, 3.305, 22.0], [-0.869, 6.868, 21.984], [-2.852, 4.838, 21.968], [-9.238, 7.204, 22.908], [-7.271, 9.255, 23.017], [-6.998, 4.97, 22.902], [-4.944, 6.924, 23.022], [-0.086, 4.078, 22.911], [-2.088, 2.073, 22.896]]}}, {"contact_face": "(100)", "contact_strains_percent": [-1.0, -5.0], "area_angstrom2": 112.7, "formula": "Ge112In48Ti27", "electron_barrier_eV": 0.38, "hole_barrier_eV": 0.28, "interface_energy_J_per_m2": 0.8, "rough_electron_barriers_at_the_semiconductors_upper_and_lower_faces_from_the_field_in_its_middle_eV": [0.31, 0.44], "k_mesh": [6, 2, 1], "largest_force_eV_per_angstrom": 0.116, "relaxation_settled": true, "thickest_mixed_layer_angstrom": 0.7, "contact_atoms": 75, "contact_atoms_over_3.6_angstrom_from_the_semiconductors": 40, "structure_from_the_learned_potential": {"lattice_angstrom": [[4.013, 4.013, 0.0], [-16.053, 12.04, 0.0], [-3.697, 5.809, 36.07]], "species": ["In", "In", "In", "In", "In", "In", "In", "In", "Ti", "Ti", "Ti", "In", "Ti", "In", "In", "In", "In", "In", "In", "In", "Ti", "Ti", "Ti", "Ti", "Ge", "Ge", "Ti", "Ge", "Ge", "Ge", "Ge", "Ge", "Ge", "Ge", "Ge", "Ge", "Ge", "Ge", "Ge", "Ge", "Ge", "Ge", "Ge", "Ge", "Ge", "Ge", "Ge", "Ge", "Ge", "Ge", "Ge", "Ge", "Ge", "Ge", "Ge", "Ge", "Ge", "Ge", "Ge", "Ge", "Ge", "Ge", "Ge", "Ge", "Ge", "Ge", "Ge", "Ge", "Ge", "Ge", "Ge", "Ge", "Ge", "Ge", "Ge", "Ge", "Ge", "Ge", "Ge", "Ge", "Ge", "Ge", "Ge", "Ge", "Ge", "Ge", "Ge", "Ge", "Ge", "Ge", "Ge", "Ge", "Ge", "Ge", "Ge", "Ge", "Ge", "Ge", "Ge", "Ge", "Ge", "Ge", "Ge", "Ge", "Ge", "Ge", "Ge", "Ge", "Ge", "Ge", "Ge", "Ge", "Ge", "Ge", "Ge", "Ge", "Ge", "Ge", "Ge", "Ge", "Ge", "Ge", "Ge", "Ge", "Ge", "Ge", "Ge", "Ge", "Ge", "Ge", "Ge", "Ge", "Ge", "Ge", "Ge", "Ti", "Ge", "Ti", "Ge", "Ti", "Ti", "Ti", "Ti", "In", "In", "In", "In", "In", "In", "Ti", "In", "Ti", "Ti", "Ti", "In", "In", "In", "In", "In", "In", "In", "In", "In", "In", "In", "In", "In", "Ti", "Ti", "Ti", "Ti", "In", "In", "In", "In", "In", "In", "In", "In", "Ti", "Ti", "Ti", "Ti", "In", "In", "In", "In"], "cartesian_positions_angstrom": [[-8.658, 6.565, -16.127], [-6.574, 8.492, -16.038], [2.418, 3.524, -16.062], [0.45, 1.478, -15.987], [-13.472, 11.39, -15.635], [-11.516, 13.474, -15.594], [-4.469, 6.322, -15.282], [-2.635, 8.508, -15.312], [-6.86, 10.765, -14.239], [-8.803, 8.761, -14.173], [-1.815, 1.706, -13.984], [-0.731, 6.603, -13.937], [0.215, 3.718, -13.924], [-11.587, 9.486, -14.053], [-9.611, 11.532, -13.822], [-2.605, 4.442, -13.438], [-4.234, 10.15, -13.195], [-15.002, 12.928, -13.126], [2.975, 3.027, -13.161], [-6.111, 7.989, -13.084], [-12.258, 12.189, -13.154], [-10.236, 14.165, -12.891], [-3.362, 7.246, -12.644], [-5.388, 5.192, -12.524], [-7.959, 9.975, -11.913], [0.392, 5.24, -11.619], [-10.188, 8.108, -11.74], [-0.024, 2.69, -11.34], [-12.054, 10.343, -11.34], [-12.045, 13.474, -11.037], [-1.372, 6.954, -10.867], [-3.609, 9.02, -10.774], [-3.391, 5.333, -10.703], [-5.871, 10.028, -10.095], [-9.884, 10.121, -10.053], [-1.922, 1.916, -9.99], [-5.64, 6.119, -9.828], [1.953, 2.067, -9.879], [-10.001, 14.105, -9.874], [-2.261, 4.019, -8.751], [-9.992, 8.047, -8.604], [-1.914, 8.003, -8.549], [-5.993, 8.13, -8.515], [-9.979, 12.054, -8.522], [-14.141, 12.093, -8.465], [2.083, 4.035, -8.448], [-0.107, 4.09, -7.273], [-8.014, 8.024, -7.13], [-3.96, 8.019, -7.126], [-7.97, 12.032, -7.121], [-12.048, 12.032, -7.136], [-4.023, 3.977, -7.049], [4.008, 4.03, -6.971], [-12.037, 10.03, -5.692], [-3.999, 10.024, -5.692], [-8.02, 10.026, -5.689], [-0.007, 5.986, -5.682], [-4.014, 6.018, -5.681], [-12.035, 14.015, -5.656], [-0.016, 2.109, -5.706], [-6.02, 10.033, -4.257], [-2.007, 6.02, -4.257], [-6.02, 6.02, -4.257], [-14.047, 14.047, -4.257], [-2.007, 2.007, -4.257], [-10.033, 10.033, -4.257], [-10.033, 14.047, -4.257], [-10.033, 8.027, -2.838], [-2.007, 8.027, -2.838], [-6.02, 8.027, -2.838], [2.007, 4.013, -2.838], [-2.007, 4.013, -2.838], [-10.033, 12.04, -2.838], [-14.047, 12.04, -2.838], [-4.013, 8.027, -1.419], [0.0, 4.013, -1.419], [-4.013, 4.013, -1.419], [-12.04, 12.04, -1.419], [-12.04, 16.053, -1.419], [-8.027, 8.027, -1.419], [-8.027, 12.04, -1.419], [-4.013, 10.033, 0.0], [0.0, 6.02, 0.0], [-4.013, 6.02, 0.0], [-12.04, 14.047, 0.0], [0.0, 2.007, 0.0], [-8.027, 10.033, 0.0], [-12.04, 10.033, 0.0], [-2.007, 6.02, 1.419], [-14.047, 14.047, 1.419], [-2.007, 2.007, 1.419], [-10.033, 10.033, 1.419], [-10.033, 14.047, 1.419], [-6.02, 6.02, 1.419], [-6.02, 10.033, 1.419], [-2.007, 8.027, 2.838], [2.007, 4.013, 2.838], [-2.007, 4.013, 2.838], [-10.033, 12.04, 2.838], [-14.047, 12.04, 2.838], [-6.02, 8.027, 2.838], [-10.033, 8.027, 2.838], [0.0, 4.013, 4.257], [-12.04, 12.04, 4.257], [-12.04, 16.053, 4.257], [-8.027, 8.027, 4.257], [-8.027, 12.04, 4.257], [-4.013, 4.013, 4.257], [-4.013, 8.027, 4.257], [-0.001, 6.02, 5.699], [-12.075, 14.063, 5.69], [-0.024, 2.01, 5.635], [-8.03, 10.035, 5.723], [-12.025, 10.013, 5.703], [-3.985, 6.016, 5.618], [-4.02, 10.032, 5.756], [1.935, 2.138, 7.07], [-5.911, 5.94, 7.078], [-1.974, 2.076, 7.088], [-10.05, 14.059, 7.097], [-2.044, 5.979, 7.088], [-6.076, 10.072, 7.239], [-10.037, 9.878, 7.186], [-5.88, 7.938, 8.498], [-14.065, 12.179, 8.472], [-10.127, 11.967, 8.447], [1.84, 4.134, 8.528], [-1.799, 7.934, 8.531], [-2.033, 4.029, 8.602], [-10.02, 7.963, 8.92], [-7.776, 7.096, 9.774], [-12.118, 15.788, 9.706], [-3.834, 8.31, 9.769], [-0.16, 4.78, 10.004], [-12.195, 12.163, 10.146], [-9.932, 13.902, 10.08], [-3.894, 3.35, 10.095], [-10.355, 10.267, 10.511], [-8.099, 12.236, 10.923], [-5.628, 7.594, 11.576], [-14.421, 12.306, 11.651], [-12.316, 14.305, 11.734], [-3.615, 9.632, 11.887], [-1.188, 1.277, 11.815], [0.969, 3.09, 11.841], [-8.439, 8.445, 12.106], [-6.335, 10.313, 12.083], [-2.795, 6.784, 12.286], [-4.873, 4.871, 12.36], [0.046, 5.991, 12.537], [-11.766, 11.734, 12.919], [-1.978, 3.996, 12.654], [-9.015, 11.048, 13.124], [-11.018, 9.035, 13.197], [-9.839, 13.842, 13.053], [-13.723, 13.687, 14.277], [-11.813, 15.796, 14.244], [-6.683, 6.707, 14.35], [-4.602, 8.603, 14.362], [0.214, 3.818, 14.639], [-1.867, 1.885, 14.738], [-8.746, 8.758, 15.052], [-6.72, 10.742, 15.025], [-1.9, 5.91, 15.287], [-8.776, 12.794, 15.67], [-3.976, 3.977, 15.211], [-10.81, 10.816, 15.667], [-8.545, 6.537, 16.923], [0.453, 1.549, 16.621], [-6.53, 8.537, 16.896], [2.463, 3.569, 16.62], [-3.738, 7.752, 17.138], [-10.765, 14.773, 17.05], [-5.731, 5.733, 17.065], [-12.762, 12.757, 17.015], [-0.249, 4.278, 17.586], [-7.209, 11.224, 18.024], [-2.24, 2.256, 17.692], [-9.234, 9.236, 18.005], [-1.028, 7.063, 18.036], [-12.046, 10.038, 18.231], [-3.025, 5.051, 18.057], [-10.032, 12.044, 18.238], [-5.364, 9.366, 19.617], [-0.352, 0.362, 19.327], [-7.369, 7.364, 19.548], [1.63, 2.394, 19.239]]}, "structure_relaxed_in_r2scan": {"lattice_angstrom": [[4.013, 4.013, 0.0], [-16.053, 12.04, 0.0], [-3.694, 5.837, 35.877]], "species": ["In", "In", "In", "In", "In", "In", "In", "In", "Ti", "Ti", "Ti", "In", "Ti", "In", "In", "In", "In", "In", "In", "In", "Ti", "Ti", "Ti", "Ti", "Ge", "Ge", "Ti", "Ge", "Ge", "Ge", "Ge", "Ge", "Ge", "Ge", "Ge", "Ge", "Ge", "Ge", "Ge", "Ge", "Ge", "Ge", "Ge", "Ge", "Ge", "Ge", "Ge", "Ge", "Ge", "Ge", "Ge", "Ge", "Ge", "Ge", "Ge", "Ge", "Ge", "Ge", "Ge", "Ge", "Ge", "Ge", "Ge", "Ge", "Ge", "Ge", "Ge", "Ge", "Ge", "Ge", "Ge", "Ge", "Ge", "Ge", "Ge", "Ge", "Ge", "Ge", "Ge", "Ge", "Ge", "Ge", "Ge", "Ge", "Ge", "Ge", "Ge", "Ge", "Ge", "Ge", "Ge", "Ge", "Ge", "Ge", "Ge", "Ge", "Ge", "Ge", "Ge", "Ge", "Ge", "Ge", "Ge", "Ge", "Ge", "Ge", "Ge", "Ge", "Ge", "Ge", "Ge", "Ge", "Ge", "Ge", "Ge", "Ge", "Ge", "Ge", "Ge", "Ge", "Ge", "Ge", "Ge", "Ge", "Ge", "Ge", "Ge", "Ge", "Ge", "Ge", "Ge", "Ge", "Ge", "Ge", "Ge", "Ti", "Ge", "Ti", "Ge", "Ti", "Ti", "Ti", "Ti", "In", "In", "In", "In", "In", "In", "Ti", "In", "Ti", "Ti", "Ti", "In", "In", "In", "In", "In", "In", "In", "In", "In", "In", "In", "In", "In", "Ti", "Ti", "Ti", "Ti", "In", "In", "In", "In", "In", "In", "In", "In", "Ti", "Ti", "Ti", "Ti", "In", "In", "In", "In"], "cartesian_positions_angstrom": [[-8.69, 6.448, -16.009], [-6.635, 8.404, -15.926], [2.336, 3.453, -16.06], [0.454, 1.324, -15.861], [-13.494, 11.298, -15.62], [-11.607, 13.468, -15.575], [-4.564, 6.288, -15.225], [-2.696, 8.435, -15.228], [-6.92, 10.722, -14.19], [-8.894, 8.7, -14.128], [-1.884, 1.634, -13.963], [-0.794, 6.519, -13.852], [0.135, 3.645, -13.958], [-11.643, 9.455, -13.988], [-9.687, 11.508, -13.882], [-2.636, 4.351, -13.4], [-4.336, 10.126, -13.057], [-15.082, 12.858, -12.995], [2.896, 2.968, -13.19], [-6.184, 7.949, -12.975], [-12.322, 12.174, -13.18], [-10.269, 14.111, -12.9], [-3.411, 7.169, -12.576], [-5.446, 5.138, -12.544], [-8.068, 9.974, -11.916], [0.476, 5.187, -11.607], [-10.336, 8.03, -11.675], [-0.033, 2.708, -11.31], [-12.106, 10.38, -11.301], [-12.068, 13.432, -11.04], [-1.354, 6.936, -10.838], [-3.58, 8.948, -10.728], [-3.421, 5.188, -10.699], [-5.833, 10.026, -10.07], [-9.914, 10.119, -10.023], [-1.89, 1.88, -9.946], [-5.624, 6.116, -9.856], [1.941, 2.028, -9.853], [-10.038, 14.092, -9.843], [-2.26, 3.97, -8.717], [-10.016, 8.042, -8.582], [-1.903, 8.005, -8.526], [-5.998, 8.116, -8.515], [-9.997, 12.05, -8.491], [-14.157, 12.076, -8.433], [2.086, 3.992, -8.426], [-0.105, 4.078, -7.268], [-8.023, 8.022, -7.123], [-3.965, 8.014, -7.125], [-7.982, 12.029, -7.095], [-12.061, 12.028, -7.115], [-4.022, 3.978, -7.018], [3.994, 4.019, -6.943], [-12.039, 10.03, -5.68], [-4.001, 10.018, -5.692], [-8.021, 10.02, -5.68], [-0.007, 5.976, -5.673], [-4.015, 6.024, -5.672], [-12.035, 14.01, -5.642], [-0.023, 2.1, -5.699], [-6.02, 10.033, -4.257], [-2.007, 6.02, -4.257], [-6.02, 6.02, -4.257], [-14.047, 14.047, -4.257], [-2.007, 2.007, -4.257], [-10.033, 10.033, -4.257], [-10.033, 14.047, -4.257], [-10.033, 8.027, -2.838], [-2.007, 8.027, -2.838], [-6.02, 8.027, -2.838], [2.007, 4.013, -2.838], [-2.007, 4.013, -2.838], [-10.033, 12.04, -2.838], [-14.047, 12.04, -2.838], [-4.013, 8.027, -1.419], [0.0, 4.013, -1.419], [-4.013, 4.013, -1.419], [-12.04, 12.04, -1.419], [-12.04, 16.053, -1.419], [-8.027, 8.027, -1.419], [-8.027, 12.04, -1.419], [-4.013, 10.033, 0.0], [0.0, 6.02, 0.0], [-4.013, 6.02, 0.0], [-12.04, 14.047, 0.0], [0.0, 2.007, 0.0], [-8.027, 10.033, 0.0], [-12.04, 10.033, 0.0], [-2.007, 6.02, 1.419], [-14.047, 14.047, 1.419], [-2.007, 2.007, 1.419], [-10.033, 10.033, 1.419], [-10.033, 14.047, 1.419], [-6.02, 6.02, 1.419], [-6.02, 10.033, 1.419], [-2.007, 8.027, 2.838], [2.007, 4.013, 2.838], [-2.007, 4.013, 2.838], [-10.033, 12.04, 2.838], [-14.047, 12.04, 2.838], [-6.02, 8.027, 2.838], [-10.033, 8.027, 2.838], [0.0, 4.013, 4.257], [-12.04, 12.04, 4.257], [-12.04, 16.053, 4.257], [-8.027, 8.027, 4.257], [-8.027, 12.04, 4.257], [-4.013, 4.013, 4.257], [-4.013, 8.027, 4.257], [-0.008, 6.021, 5.69], [-12.065, 14.056, 5.688], [-0.021, 2.005, 5.614], [-8.016, 10.037, 5.704], [-12.006, 10.027, 5.706], [-3.975, 6.02, 5.609], [-4.011, 10.026, 5.738], [1.934, 2.156, 7.043], [-5.905, 5.924, 7.06], [-1.97, 2.069, 7.05], [-10.033, 14.064, 7.086], [-2.046, 6.002, 7.088], [-6.057, 10.067, 7.201], [-10.004, 9.882, 7.182], [-5.868, 7.933, 8.463], [-14.127, 12.188, 8.427], [-9.961, 11.986, 8.538], [1.832, 4.145, 8.503], [-1.764, 7.948, 8.55], [-2.027, 4.02, 8.546], [-9.916, 7.928, 8.878], [-7.704, 6.979, 9.765], [-12.16, 15.751, 9.711], [-3.847, 8.317, 9.743], [-0.182, 4.809, 9.959], [-12.218, 12.19, 10.083], [-9.978, 14.049, 10.076], [-3.826, 3.31, 10.085], [-10.506, 10.134, 10.413], [-8.236, 12.136, 10.775], [-5.641, 7.528, 11.624], [-14.423, 12.296, 11.708], [-12.349, 14.291, 11.75], [-3.637, 9.563, 11.929], [-1.231, 1.241, 11.83], [0.935, 3.05, 11.692], [-8.503, 8.379, 11.999], [-6.393, 10.25, 11.967], [-2.8, 6.725, 12.252], [-4.897, 4.824, 12.325], [0.005, 5.957, 12.582], [-11.826, 11.678, 12.829], [-1.996, 3.955, 12.6], [-9.101, 10.975, 13.021], [-11.108, 8.974, 13.062], [-9.897, 13.781, 13.018], [-13.742, 13.651, 14.26], [-11.82, 15.753, 14.23], [-6.784, 6.712, 14.297], [-4.672, 8.564, 14.34], [0.228, 3.716, 14.534], [-1.867, 1.799, 14.688], [-8.836, 8.702, 14.962], [-6.792, 10.671, 14.88], [-1.854, 5.799, 15.207], [-8.855, 12.747, 15.578], [-3.959, 3.892, 15.142], [-10.88, 10.76, 15.584], [-8.603, 6.472, 16.819], [0.427, 1.497, 16.584], [-6.579, 8.484, 16.801], [2.442, 3.507, 16.586], [-3.777, 7.696, 17.058], [-10.791, 14.716, 16.991], [-5.785, 5.689, 16.938], [-12.794, 12.704, 16.964], [-0.27, 4.211, 17.496], [-7.27, 11.16, 17.88], [-2.289, 2.213, 17.576], [-9.301, 9.178, 17.898], [-1.071, 7.016, 17.884], [-12.1, 9.964, 18.136], [-3.071, 5.006, 17.896], [-10.082, 11.985, 18.145], [-5.342, 9.239, 19.437], [-0.367, 0.309, 19.216], [-7.432, 7.319, 19.423], [1.64, 2.316, 19.158]]}}], "notes_on_the_results": {"notes": ["the search could add or remove atoms at the chemical potentials given, as if from a reservoir, and the interface energy includes what that gained; had the two crystals been their only source, with pure elements left over, the same cells would give 0.97 J/m², or less if those elements reacted in turn"]}, "run_times": ["structure search with the learned potential PET-MAD, 2 runs (143 to 187 atoms): 907 to 1,267 s each on 16 vCPUs (AMD EPYC).", "r²SCAN relaxation in our DFT code (143 atoms): 302 s on 16 vCPUs (AMD EPYC).", "r²SCAN single point in our DFT code (143 atoms): 652 s on 60 vCPUs (Intel Xeon).", "r²SCAN relaxation in our DFT code (187 atoms): 384 s on 60 vCPUs (Intel Xeon).", "r²SCAN single point in our DFT code (187 atoms): 157 s on 60 vCPUs (AMD EPYC)."]}